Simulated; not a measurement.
{"formula": "GeRuSe", "space_group": "Pmn2_1", "property": "band gap under pressure", "method": {"name": "r²SCAN, from cells of slightly less and more volume with the shape and atoms relaxed, at 0 K", "program": "dft", "known_error": "In our tests of r²SCAN on nine mostly stiff crystals without moments, the gap's dE/d ln V was on average 1.0 eV from the measured one and its dE/dP 7 meV per GPa, though a soft crystal's error per GPa can be many times that."}, "caution": "Some of these results are doubtful; see the notes after them.", "structure": {"cell": {"a": 3.025, "b": 5.504, "c": 6.245}, "sites": [["Ge", "2a", 0, 0.0681, 0], ["Ru", "2a", 0, 0.2595, 0.348], ["Se", "2a", 0, 0.4218, 0.728]], "relaxed_in": "r²SCAN", "starting_structure": "a calculated one from the Alexandria database"}, "values": {"gap_slope_with_pressure_meV_per_GPa": 2.9, "gap_slope_with_log_volume_eV": -0.39, "least_direct_gap_slope_with_log_volume_eV": -0.85, "hydrostatic_bulk_modulus_GPa": 137}, "ground_state": {"method": "r²SCAN", "program": "dft", "energy_above_hull_meV_per_atom": 34, "band_gap_eV": 0.71, "magnetic_order": "none"}, "notes_on_the_results": {"notes": ["With 2% less and more volume (steps of 0.02 in ln V), and the shape and atoms relaxed, the pressure changes by +2.88 and −2.60 GPa, which is a bulk modulus of 137 GPa. Each 1% of volume changes a by 0.44%, b by 0.25% and c by 0.31%.", "The r²SCAN gap changes by +8 meV when squeezed and by −8 meV when stretched, so dE/d ln V is −0.39 eV and dE/dP is 2.9 meV per GPa.", "The least direct gap changes by +17 meV when squeezed and by −17 meV when stretched, so its dE/d ln V is −0.85 eV and its dE/dP is 6.2 meV per GPa.", "A slope of under 1 eV in the volume is within the method's error, so even its sign is unsure.", "The remaining notes are on the crystal's structure and ground state.", "At its size, the gap in r²SCAN is typically 20 to 40% too narrow, by our tests, and can be under half the real one."]}, "run_times": {"this_property": ["r²SCAN relaxation in a fixed cell, 6 runs (6 atoms, 360 k-points): from 25 s (3 steps) to 42 s (5 steps) on 4 vCPUs (AMD EPYC), summing to 3.4 min.", "r²SCAN single point with band energies, 3 runs (6 atoms, bands at 72 k-points): from 15 s (224 k-points) to 16 s (216 k-points) on 4 vCPUs (AMD EPYC), summing to 47 s.", "Together these used 17 vCPU-minutes."]}}